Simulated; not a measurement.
{"formula": "SrMgCu", "space_group": "Immm", "property": "orbital make-up of the electronic states", "method": {"name": "r²SCAN, with Löwdin's projections of the states", "program": "our DFT code", "known_error": "In our tests on 61 crystals, our DFT code and VASP agreed within 0.05 eV on a centre and 1 point on a share nine times in ten, but another choice of orbitals often changes a share by 10 to 60% of itself, and typically moves a centre by 0.1 eV, or by 0.3 for an early metal's d and 0.7 for a metal's p."}, "notes": ["Our DFT code projects the states on free atoms' orbitals, made orthogonal by Löwdin's method, and our own script averages over energy, so counts and shares are approximate.", "A shell's centre is the mean energy of the middle 80% of its filled states, over all its element's atoms, and its marks are the means around their 10% and 90% points. Its count includes its share of the bonds, so a formally empty shell has one too.", "Energies are from the Fermi level, and states are counted down to −12 eV. A shell may have gaps between its marks, so its centre is a mean and needn't be a level. Weight in a distant band can pull a mark far out, and the centre too.", "Densities of states are of both spins, and are converged to about 5%, except beside narrow peaks and in dips. Those at the Fermi level are averaged over about 0.1 eV, so beside a steep edge they take in its tail.", "The empty d shell of Sr is projected on for the shares, and not for the counts.", "The d shell of Sr is wide enough to take in part of the neighbours' states, so its weight at the Fermi level can be too high."], "caution": "Some of these results are doubtful; see the notes after them.", "structure": {"cell": {"a": 4.322, "b": 6.325, "c": 11.733}, "sites": [["Sr", "4i", 0, 0, 0.3009], ["Mg", "4g", 0, 0.2278, 0], ["Cu", "4j", 0.5, 0, 0.0992]], "relaxed_in": "r²SCAN", "starting_structure": "a calculated one from the Alexandria database"}, "values": {"filled_shells": {"Cu 3d": {"electrons_per_atom": 9.9, "centre_eV": -2.91, "lower_mark_eV": -3.5, "upper_mark_eV": -2.4}}, "states_at_the_fermi_level_per_eV_per_atom": 0.57, "mean_states_per_eV_per_atom_in_ranges_from_the_fermi_level": {"−1.5 to 0 eV": 0.42, "−0.3 to 0 eV": 0.61, "0 to 0.3 eV": 0.5, "0 to 1.5 eV": 0.69}, "shares_at_the_fermi_level_percent": {"Sr 4d": 42, "Cu 3d": 3, "the rest": 55}, "states_at_the_fermi_level_per_eV_per_atom_of_its_element": {"Sr 4d": 0.72, "Cu 3d": 0.058}}, "ground_state": {"method": "r²SCAN", "program": "our DFT code", "energy_above_hull_meV_per_atom": 65, "magnetic_order": "none"}, "notes_on_the_results": {"notes": ["Within 1.5 eV of the Fermi level the density of states, per eV and atom and averaged over about 0.1 eV, is highest (1.02) at +1.05 eV. It stays above half of that from +0.23 to +1.38 eV. Within 1.5 eV of the Fermi level it is lowest (0.27) at −1.30 eV.", "The rest of the states lies in shells that aren't named, such as most elements' outer s, or in no orbital, as between the atoms. At the Fermi level it is so large that the named shells are a poor description. Most metals' empty p shells aren't projected on, so their neighbours' counts and shares take in part of that weight.", "The remaining notes are on the crystal's structure and ground state.", "Another structure of this formula, one from Alexandria in space group Pnma, lies 5 meV per atom below the crystal."]}, "run_times": {"this_property": ["Our DFT code, r²SCAN single point with density of states, 2 runs (6 atoms, 9×9×9 k-mesh, 16×16×16 k-mesh for the density of states): 17 to 27 s each on 16 vCPUs.", "Of these, the runs added for the analysis of the shells (methods run: r²SCAN) used 7.2 vCPU-minutes.", "Of these, the runs added for the analysis of the Fermi level (methods run: r²SCAN) used 4.5 vCPU-minutes.", "A calculation may also rest on runs that weren't added for it."]}}